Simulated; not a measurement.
{"formula": "NaLiInF5", "space_group": "C2/c", "property": "orbital make-up of the electronic states", "method": {"name": "r²SCAN, with Löwdin's projections of the states", "program": "our DFT code", "known_error": "In our tests on 61 crystals, our DFT code and VASP agreed within 0.05 eV on a centre and 1 point on a share nine times in ten, but another choice of orbitals often changes a share by 10 to 60% of itself, and typically moves a centre by 0.1 eV, or by 0.3 for an early metal's d and 0.7 for a metal's p."}, "notes": ["Our DFT code projects the states on free atoms' orbitals, made orthogonal by Löwdin's method, and our own script averages over energy, so counts and shares are approximate.", "A shell's centre is the mean energy of the middle 80% of its filled states, over all its element's atoms, and its marks are the means around their 10% and 90% points. Its count includes its share of the bonds, so a formally empty shell has one too.", "What a shell has below the lowest energy that is counted, as in the 2s bands of N, O and F, is left out, so its count can be short.", "Energies are from the valence-band top, and states are counted down to −12 eV, or −17 for In 5s. A shell may have gaps between its marks, so its centre is a mean and needn't be a level. Weight in a distant band can pull a mark far out, and the centre too.", "The shares of the highest filled and the lowest empty state are means over any states that are degenerate with them. Those within 0.3 eV can differ, since a flatter band nearby can outweigh that state.", "These states are calculated without spin–orbit coupling, which would split In 5p.", "The remaining notes are on the crystal's structure and ground state.", "The gap of a halide in r²SCAN is typically 25 to 35% too narrow, by our tests."], "caution": "Some of these results are doubtful; see the notes after them.", "values": {"filled_shells": {"In 5s": {"electrons_per_atom": 0.4, "centre_eV": -3.83, "lower_mark_eV": -4.1, "upper_mark_eV": -2.8}, "In 5p": {"electrons_per_atom": 0.5, "centre_eV": -2.14, "lower_mark_eV": -3.0, "upper_mark_eV": -1.2}, "F 2p": {"electrons_per_atom": 5.7, "centre_eV": -1.06, "lower_mark_eV": -2.7, "upper_mark_eV": -0.2}}, "shares_within_0.3_eV_of_the_valence_band_top_percent": {"F 2p": 97, "the rest": 3}, "shares_within_0.3_eV_of_the_conduction_band_bottom_percent": {"In 5s": 34, "F 2p": 11, "In 5p": 1, "the rest": 54}, "shares_of_the_highest_filled_state_percent": {"F 2p": 96, "the rest": 4}, "shares_of_the_lowest_empty_state_percent": {"In 5s": 32, "F 2p": 10, "the rest": 58}}, "structure": {"cell": {"a": 6.659, "b": 9.284, "c": 7.627, "beta": 112.78}, "sites": [["Na", "4e", 0, 0.3524, 0.25], ["Li", "4e", 0, 0.6866, 0.25], ["In", "4a", 0, 0, 0], ["F", "4e", 0, 0.099, 0.25], ["F", "8f", 0.13, 0.1901, 0.6369], ["F", "8f", 0.1804, 0.4399, 0.9279]], "relaxed_in": "r²SCAN", "starting_structure": "a calculated one from the Alexandria database"}, "ground_state": {"method": "r²SCAN", "program": "our DFT code", "energy_above_hull_meV_per_atom": 24, "magnetic_order": "none"}, "notes_on_the_results": {"notes": ["The rest of the states lies in shells that aren't named, such as most elements' outer s, or in no orbital, as between the atoms. At the conduction-band bottom it is so large that the named shells are a poor description. Most metals' empty p shells aren't projected on, so their neighbours' counts and shares take in part of that weight."]}, "run_times": {"this_property": ["Our DFT code, r²SCAN single point with density of states (16 atoms, 100 k-points, 968-point k-mesh for the density of states): 32 s on 16 vCPUs (Intel Xeon)."]}}